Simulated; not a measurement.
{"formula": "Ba2Al2S5", "space_group": "C2/c", "property": "spin–orbit splittings at the band edges", "method": {"name": "r²SCAN with spin–orbit coupling", "program": "dft", "known_error": "In our tests on 11 semiconductors with no atom heavier than tellurium, r²SCAN's split-off energies were typically 5% under the measured ones (in Carrier and Wei, arXiv:cond-mat/0403409), while its gaps are usually too narrow, and its spin splittings have had only one test against measurement (Sakano et al., arXiv:1205.3005)."}, "notes": ["The bands, and so the gap, were made self-consistent with spin–orbit coupling, with no atom moved.", "The crystal has an inversion, which with time reversal keeps every level twofold, so no band's spins are split.", "Coordinates of k are in the reciprocal axes of the conventional cell.", "The remaining notes are on the crystal's structure and ground state.", "The gap in r²SCAN+rVV10 is typically 20 to 30% too narrow, by our tests."], "structure": {"cell": {"a": 15.099, "b": 14.774, "c": 8.605, "beta": 106.38}, "sites": [["Ba", "8f", 0.1429, 0.0748, 0.1146], ["Ba", "8f", 0.1512, 0.3659, 0.3857], ["Al", "8f", 0.0725, 0.1988, 0.6222], ["Al", "8f", 0.1069, 0.3775, 0.9125], ["S", "4e", 0, 0.5307, 0.25], ["S", "4e", 0, 0.8989, 0.25], ["S", "8f", 0.0408, 0.2803, 0.0496], ["S", "8f", 0.1315, 0.1233, 0.4579], ["S", "8f", 0.1811, 0.2916, 0.768], ["S", "8f", 0.2135, 0.4559, 0.0902]], "relaxed_in": "r²SCAN+rVV10", "starting_structure": "a guess, made by putting other elements into another crystal's structure, and relaxing or resizing it with learned potentials"}, "values": {"r²SCAN_gap_without_the_coupling_eV": 3.68, "r²SCAN_gap_with_the_coupling_eV": 3.68, "valence_top_at": "near k = (0.04, 0, −0.4)", "conduction_bottom_at": "zone-boundary point k = (0, 1, 0)", "valence_spin_splitting_meV": 0, "valence_spin_splitting_coefficient_α_eV_Å": 0, "conduction_spin_splitting_meV": 0, "conduction_spin_splitting_coefficient_α_eV_Å": 0}, "ground_state": {"method": "r²SCAN+rVV10", "program": "dft", "energy_above_hull_meV_per_atom": 0, "magnetic_order": "none"}, "notes_on_the_results": {"notes": ["Without the coupling, neither edge is a threefold level that lies clear of the other bands, so no split-off energy is given."]}, "run_times": {"this_property": ["r²SCAN single point (36 atoms, 12 k-points): 26 s on 4 vCPUs (AMD EPYC).", "r²SCAN single point (36 atoms, 48 k-points): 21 s on 16 vCPUs (AMD EPYC).", "r²SCAN single point with band energies, 3 runs (36 atoms, 12 k-points): from 15 s (bands at 15 k-points) to 36 s (bands at 49 k-points) on 16 vCPUs (AMD EPYC), summing to 67 s.", "r²SCAN+SOC single point with band energies (36 atoms, 12 k-points, with a search for the band edges over many further k-points): 51 s on 16 vCPUs (AMD EPYC).", "Together these used 39 vCPU-minutes."]}}